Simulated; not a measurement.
{"compound": "Hf(C5Me5)(iPr-famd)Cl2", "formula": "C17H30Cl2HfN2", "g_per_mol": 511.8, "ligands_with_charges_guessed_from_their_bond_lengths": {"C5Me5": "Cc1c(C)c(C)[c-](C)c1C, bound by 5 C in the start", "iPr-famd": "CC(C)N=C[N-]C(C)C, bound by 2 N in the start", "Cl": "[Cl-], bound by 1 Cl in the start"}, "crystal": "This packing is hypothetical. The start is the measured structure of Zr(C5Me5)(iPr-famd)Cl2 (at 203 K, 2004, doi:10.1021/om049835z; COD 4063032), with its Zr replaced by Hf. A real crystal of the compound, if there is one, may pack or join in another way, which would probably make it less volatile. Some of its sites were disordered, and only one of each was kept. As it's used here, it's in P2_12_12_1 and is made of molecules, with 4 C17H30Cl2HfN2 in a primitive cell.", "method": "Plane-wave PAW DFT in VASP 6.6.1, at 520 eV, without spin–orbit coupling. rev-vdW-DF2 relaxed the crystal, with its cell and in its starting symmetry unless a mode at Γ proved clearly unstable, and the free molecule. r²SCAN-D4, r²SCAN+rVV10 and, in all but the dearest crystals, PBE0-D4 are single points on those structures. The compound is taken to stay this crystal and to evaporate whole: melting, other crystal forms, the loss of a ligand and decomposition weren't calculated, so a value doesn't show that it can be sublimed. Each molecule is in a cube that keeps it over 9 Å from its images, with a dipole correction. The crystal's k-mesh is 2×2×1 for its energies, in a primitive cell of 9.3×14.2×15.1 Å, and repeats over at least 10.5 Å for its relaxation. PBE0's exact exchange is cut off at 7 Å in both phases. No larger or smaller molecule was tried in the vapour. Its vibrations weren't calculated, so it has no vapour pressure, and the crystal's stability is untested.", "known_errors": ["In a check against measurements, rev-vdW-DF2 met our marks for enthalpies and temperatures, but missed our mark for changes between like compounds. They're mostly halides, carbonyls, cyclopentadienyls and β-diketonates, with no amide or alkoxide. Some vibrations, single points and gases' shapes were redone after its first scores.", "On 69 measured crystals the enthalpy's mean error was 13% in rev-vdW-DF2, 13% in r²SCAN-D4, 19% in r²SCAN+rVV10 and 11% in PBE0-D4, with biases of +8%, +3%, +17% and +3%. Part of that is the measurements', as two of one compound differ by 13% on average, in the 39 that have several. In rev-vdW-DF2 the change between 92 like pairs was off by 14 kJ/mol (81% of its mean size), with the right sign in 40 of the 53 changes of 10 kJ/mol or more.", "On 29, the kelvins at which a measured pressure is reached were off by 8%, 12%, 8% and 12%, in that order of methods, and the pressures by a mean 1.0, 1.6, 1.0 and 1.7 powers of ten. For the 16 metal-organics, hypothetical packings included, log10 of the calculated pressure over the measured one averaged +1.2, +1.9, +0.1 and +2.4, and 9 M(acac)3's entropies of sublimation were 12 to 20% too high, which r²SCAN+rVV10's high enthalpies offset.", "Hypothetical packings were off by 24% in 25 enthalpies and 15% in 6 temperatures, in rev-vdW-DF2. The worst temperature, ZrBr4's, was off by -44%.", "A second DFT program, our DFT code, repeated 44 early crystals' static energies on the same structures. It differed by a mean 1.5% in r²SCAN+rVV10, but was always lower in rev-vdW-DF2: by 4 to 7% for compounds with carbon, and by up to 18% for halides.", "In small crystals, 680 eV (six tested) or finer grids (five) moved the static energies by 0.6% at most. Another 3 Å on the least vacuum and the mesh's least repeat (eleven) moved them by up to 0.3%, or 2% in SbI3. A larger cell for the vibrations moved six crystals' entropies by up to 1.6%, and their lowest optical modes by up to 7%, but in 39 whose first cell had forces of over 0.04 eV/Å it moved the entropy by up to 6%, and in 17 of those a low mode by 10 to 58%. ", "For a random 30 early molecules of over 35 atoms, a longer search of the gas's shapes, from another seed, gained at most 0.6 kJ/mol (0.3% of the static energy). "], "spin": {"net_unpaired_electrons": "0", "about": "No other spin of the crystal's own molecule was calculated."}, "sublimation": [{"change": "Hf(C5Me5)(iPr-famd)Cl2, crystal → Hf(C5Me5)(iPr-famd)Cl2, gas", "static_energy_kJ_per_mol": {"rev-vdW-DF2": 132.8, "r²SCAN-D4": 115.8, "r²SCAN+rVV10": 137.0, "PBE0-D4": 113.3, "range": "23.7 kJ/mol, 19% of their mean size"}, "enthalpy_at_298_K_kJ_per_mol_guessed_as_2RT_less": {"rev-vdW-DF2": 127.9, "r²SCAN-D4": 110.9, "r²SCAN+rVV10": 132.0, "PBE0-D4": 108.4, "range": "23.6 kJ/mol, 20% of their mean size"}}], "parts_of_the_first_static_energy_kJ_per_mol": {"parting_the_rigid_molecules_in_rev-vdW-DF2": 138.1, "their_relaxing_in_the_gas_in_rev-vdW-DF2": -5.3, "the_D4_term_of_r²SCAN-D4": 71.2, "the_D4_term_of_PBE0-D4": 112.7}, "in_rev-vdW-DF2": {"mean_bonds_Å": {"relaxed_crystal": {"Hf–Cl": 2.426, "Hf–N": 2.201, "Hf–C": 2.487}, "gas": {"Hf–Cl": 2.399, "Hf–N": 2.22, "Hf–C": 2.488}}, "crystal": {"density_g_per_cm3": 1.714, "short_contacts_between_molecules_Å": {"C···H": 2.66, "Cl···H": 2.74, "H···H": 2.15}, "space_group": "P2_12_12_1", "hall_symbol": "P 2ac 2ab", "cell_Å_and_degrees": [9.289, 14.162, 15.078, 90.0, 90.0, 90.0], "fractional_sites": "Hf 0.2259 0.5113 0.6444; Cl 0.4407 0.5017 0.7344; Cl 0.1104 0.3815 0.7230; N 0.0226 0.5870 0.6665; N 0.2309 0.6654 0.6651; C 0.7720 0.6427 0.6458; C 0.8538 0.5779 0.7935; C 0.2720 0.8382 0.6549; C 0.3529 0.7481 0.7897; C 0.4375 0.6322 0.4840; C 0.5346 0.4224 0.5315; C 0.1027 0.6346 0.4567; C 0.2525 0.2933 0.5353; C 0.9818 0.4253 0.4904; C 0.8719 0.5727 0.6927; C 0.3274 0.7433 0.6895; C 0.0920 0.6665 0.6867; C 0.3399 0.5496 0.4983; C 0.3827 0.4558 0.5200; C 0.1876 0.5504 0.4854; C 0.2558 0.3980 0.5211; C 0.1352 0.4566 0.4992; H 0.7957 0.7159 0.6660; H 0.6591 0.6275 0.6631; H 0.7842 0.6379 0.5732; H 0.9276 0.5280 0.8262; H 0.7424 0.5603 0.8126; H 0.8770 0.6499 0.8176; H 0.2524 0.8357 0.5829; H 0.3509 0.8942 0.6689; H 0.1704 0.8579 0.6879; H 0.2535 0.7703 0.8240; H 0.4371 0.8008 0.8041; H 0.3864 0.6790 0.8159; H 0.5386 0.6250 0.5213; H 0.3859 0.6989 0.5037; H 0.4648 0.6382 0.4130; H 0.5387 0.3526 0.5630; H 0.5986 0.4711 0.5727; H 0.5885 0.4165 0.4666; H 0.1419 0.6995 0.4889; H 0.9880 0.6268 0.4728; H 0.1123 0.6440 0.3842; H 0.2819 0.2559 0.4736; H 0.1445 0.2692 0.5548; H 0.3280 0.2706 0.5874; H 0.9064 0.4839 0.5026; H 0.9558 0.3683 0.5375; H 0.9604 0.3987 0.4228; H 0.8442 0.5004 0.6711; H 0.4313 0.7274 0.6572; H 0.0397 0.7268 0.7200"}, "gas": {"Hf(C5Me5)(iPr-famd)Cl2": {"search": "The learned potential OrbMol-v2 relaxed 32 shaken starts, with any groups turned, and no other isomer tried. DFT relaxed the shape that it has in the crystal's start, and the potential's lowest. They ended within 0.3 kJ/mol. One ring was then turned halfway to its next atom and it was relaxed again, which gained under 0.3 kJ/mol, if anything.", "ligand_atoms_at_bonding_distance": "Hf has 5 C and 2 Cl and 2 N", "dipole_D": 4.84, "structure_Å": "Hf -0.025 0.052 -0.417; Cl -1.965 0.509 -1.750; Cl 1.533 1.150 -1.874; N 0.955 1.195 1.211; N -1.235 0.792 1.292; C 2.604 1.816 2.951; C 2.025 3.436 1.087; C -2.869 0.839 3.152; C -3.035 2.507 1.249; C -2.095 -2.471 0.863; C -1.295 -2.741 -2.208; C 0.539 -1.813 2.516; C 1.821 -2.167 -2.474; C 2.969 -1.545 0.428; C 2.172 1.964 1.488; C -2.623 1.089 1.661; C -0.216 1.512 1.752; C -0.736 -2.226 0.285; C -0.386 -2.319 -1.096; C 0.450 -1.919 1.025; C 1.018 -2.063 -1.214; C 1.534 -1.817 0.096; H 1.855 2.253 3.632; H 3.559 2.335 3.126; H 2.731 0.757 3.222; H 1.713 3.516 0.035; H 2.982 3.967 1.208; H 1.277 3.946 1.716; H -2.593 -0.189 3.434; H -3.931 0.991 3.399; H -2.279 1.532 3.774; H -2.472 3.264 1.819; H -4.107 2.669 1.444; H -2.849 2.663 0.177; H -2.892 -2.086 0.209; H -2.204 -1.994 1.848; H -2.274 -3.553 0.998; H -1.020 -2.271 -3.163; H -2.341 -2.475 -2.001; H -1.244 -3.836 -2.347; H -0.276 -1.202 2.931; H 1.489 -1.361 2.832; H 0.475 -2.813 2.980; H 2.127 -3.214 -2.646; H 2.729 -1.552 -2.428; H 1.246 -1.840 -3.353; H 3.069 -1.000 1.378; H 3.458 -0.946 -0.355; H 3.535 -2.488 0.527; H 2.951 1.518 0.847; H -3.237 0.379 1.081; H -0.339 2.325 2.490"}}}, "run_times": ["r²SCAN single point on a molecule, to choose its spin, in VASP (52 atoms): 73 s on 16 vCPUs (Intel Xeon).", "rev-vdW-DF2 relaxation of a crystal and its cell in VASP (208 atoms): 1,294 s on 32 vCPUs (AMD EPYC).", "single points on a crystal, up to r²SCAN+rVV10, in VASP (208 atoms): 436 s on 32 vCPUs (AMD EPYC).", "single points on a crystal, up to PBE0, in VASP (208 atoms): 2,682 s on 32 vCPUs (Intel Xeon).", "rev-vdW-DF2 single point on a molecule in its crystal's shape, in VASP (52 atoms): 116 s on 16 vCPUs (Intel Xeon).", "a search of a molecule's shapes, with the learned potential OrbMol-v2 (52 atoms): 367 s on 8 vCPUs (AMD EPYC).", "rev-vdW-DF2 relaxation of a molecule in VASP, 3 runs (52 atoms): 1,154 to 3,420 s each on 16 vCPUs (AMD EPYC, Intel Xeon).", "single points on a molecule, up to r²SCAN+rVV10, in VASP (52 atoms): 413 s on 16 vCPUs (AMD EPYC).", "single points on a molecule, up to PBE0, in VASP (52 atoms): 278 s on 16 vCPUs (AMD EPYC)."]}